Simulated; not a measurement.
{"formula": "Ba2H3Br", "space_group": "P-3m1", "property": "effective masses", "method": {"name": "r²SCAN without spin–orbit coupling or phonons, as the bare bands' conductivity masses, averaged over each edge's carriers at 300 K", "program": "The DFT code and BoltzTraP2 26.3.1", "known_error": "In our tests against HSE06 with spin–orbit coupling, r²SCAN's mean masses were 8% off for the electrons of 12 semiconductors and 13% off for the holes of nine, which were mostly too light."}, "notes": ["A carrier's mass is the harmonic mean over directions.", "The distance to the next band is the least at one k-point, among the states within 0.1 eV of the edge.", "The remaining notes are on the crystal's structure and ground state.", "The gap in r²SCAN is typically 20 to 30% too narrow, by our tests."], "values": {"electron_mass_mₑ": 0.54, "electron_masses_by_direction_mₑ": {"in the ab plane": 0.61, "along c": 0.45}, "electron_density_of_states_mass_mₑ": 1.3, "effective_density_of_conduction_states_at_300_K_per_cm3": 3.7e+19, "conduction_bottom_at": "L", "distance_to_the_next_conduction_band_eV": 0.82, "hole_mass_mₑ": 0.49, "hole_masses_by_direction_mₑ": {"in the ab plane": 0.33, "along c": 32}, "hole_density_of_states_mass_mₑ": 1.0, "effective_density_of_valence_states_at_300_K_per_cm3": 2.5e+19, "valence_top_at": "A", "distance_to_the_next_valence_band_eV": 2.26}, "structure": {"cell": {"a": 4.457, "c": 7.623}, "sites": [["Ba", "2d", "1/3", "2/3", 0.1967], ["H", "1a", 0, 0, 0], ["H", "2d", "1/3", "2/3", 0.8481], ["Br", "1b", 0, 0, 0.5]], "relaxed_in": "r²SCAN", "starting_structure": "a measured one from the Crystallography Open Database"}, "ground_state": {"method": "r²SCAN", "program": "dft", "energy_above_hull_meV_per_atom": 0, "magnetic_order": "none"}, "run_times": {"this_property": ["r²SCAN single point with band energies, 4 runs (6 atoms, 75 k-points): from 6 s (bands at 54 k-points) to 11 s (bands at 240 k-points) on 4 vCPUs (AMD EPYC), summing to 36 s.", "r²SCAN single point with band energies, 2 runs (6 atoms, 75 k-points, bands at 320 k-points): 5 to 7 s each on 16 vCPUs (AMD EPYC).", "BoltzTraP2, band interpolation and Boltzmann transport (6 atoms, 4 bands, 723 irreducible k-points): 28 s on 4 vCPUs (Intel Xeon).", "Together these used 7.5 vCPU-minutes."]}}